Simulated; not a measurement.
{"material": "amorphous Si₅₃Mg₄₇ oxide", "nominal_atomic_percent": {"Mg": 18.58, "O": 60.47, "Si": 20.95}, "how_its_cells_were_made": "The learned potential PET-MAD-S 1.6 cooled 6 melts of about 100 atoms (starting temperature 3400 to 4000 K) at 75 to 88 K/ps, with its pressure corrected to DFT's, to 45% of their starting temperature, and then to 300 K in a few ps. VASP, in r²SCAN+rVV10 without spin, then relaxed each glass's atoms and volume at 0 K. Springs kept the hot anions from pairing. So fast a quench leaves more disorder than a real glass has, and the composition may really crystallise or unmix.", "cell": "Number 4 of 6. One cell's values scatter about the glass's.", "atoms_in_the_cell": {"Mg": 19, "O": 61, "Si": 21}, "structure": {"method": "A learned potential's quench, last relaxed in r²SCAN+rVV10 by our DFT code.", "cubic_cell_side_angstrom": 10.648, "positions_angstrom": {"Mg": [[6.61, 1.04, 4.73], [5.72, 8.63, 3.93], [4.46, 0.93, 7.14], [0.85, 9.45, 2.5], [9.56, 2.54, 6.1], [4.99, 3.25, 9.91], [1.6, 2.69, 4.39], [0.28, 10.2, 5.05], [6.58, 8.43, 0.74], [0.41, 6.35, 1.09], [2.73, 8.6, 7.16], [10.24, 5.04, 4.3], [2.76, 3.95, 7.85], [10.54, 9.17, 8.0], [8.26, 9.57, 2.73], [3.6, 5.8, 5.28], [6.07, 5.63, 0.43], [9.53, 4.11, 1.02], [6.89, 3.04, 1.7]], "O": [[7.93, 7.52, 5.83], [10.49, 3.04, 3.77], [5.33, 2.17, 5.82], [7.42, 9.76, 4.58], [3.32, 1.74, 4.27], [5.9, 0.98, 0.5], [0.85, 4.29, 0.85], [2.79, 3.04, 2.0], [5.88, 7.37, 7.83], [1.41, 5.83, 4.27], [10.35, 10.46, 9.86], [3.87, 0.28, 2.13], [7.94, 5.58, 4.16], [4.72, 3.91, 3.78], [1.67, 5.35, 8.6], [9.8, 5.8, 2.52], [1.21, 1.71, 0.3], [7.23, 6.98, 10.26], [1.89, 10.44, 3.79], [4.81, 7.35, 1.08], [7.5, 5.01, 1.67], [0.0, 8.51, 1.04], [6.1, 1.59, 2.92], [3.41, 5.55, 2.29], [7.73, 0.98, 9.14], [9.87, 0.28, 3.2], [5.15, 3.9, 1.18], [9.31, 8.24, 9.37], [7.08, 3.33, 10.23], [4.38, 9.63, 7.45], [2.92, 3.79, 5.54], [5.23, 5.17, 9.39], [1.3, 8.0, 8.54], [2.41, 7.82, 2.63], [3.01, 3.34, 9.96], [0.61, 1.58, 5.78], [2.22, 6.82, 0.23], [8.34, 3.23, 7.82], [7.02, 5.11, 6.44], [1.44, 10.15, 6.98], [4.2, 5.3, 7.06], [0.38, 8.37, 4.15], [6.95, 9.65, 7.1], [9.65, 4.51, 6.13], [7.68, 7.62, 2.5], [9.55, 2.52, 10.09], [6.14, 9.65, 2.25], [9.49, 9.63, 6.37], [3.61, 7.22, 8.71], [9.62, 5.84, 10.55], [2.79, 1.87, 7.36], [2.75, 7.67, 5.39], [6.01, 9.59, 9.5], [0.39, 1.65, 8.29], [5.56, 6.8, 4.78], [4.6, 10.15, 4.55], [5.23, 1.52, 8.8], [8.68, 5.97, 8.19], [8.28, 9.68, 0.75], [8.72, 2.49, 2.03], [8.4, 1.85, 4.71]], "Si": [[8.11, 2.56, 9.31], [8.67, 6.7, 9.62], [5.49, 0.44, 1.98], [1.67, 7.41, 4.2], [3.42, 0.2, 3.71], [6.22, 0.57, 9.62], [2.09, 6.75, 9.17], [9.61, 9.22, 0.04], [4.81, 6.18, 8.24], [4.19, 2.93, 4.99], [0.08, 1.41, 9.86], [4.02, 4.07, 2.3], [8.2, 6.1, 2.63], [9.37, 1.88, 3.37], [1.41, 1.12, 7.13], [1.97, 3.19, 0.53], [6.99, 6.28, 5.3], [8.45, 4.78, 7.16], [8.02, 9.13, 5.97], [5.75, 8.97, 7.96], [3.31, 6.97, 1.5]]}}, "density": {"method": "The volume that VASP's r²SCAN+rVV10 gave after the learned potential's quench.", "known_error": "It was 4% from the measured density (root mean square) in 45 oxide glasses and dense films.", "g_per_cm3": 2.79}, "thermal_conductivity": {"method": "Calculated by the harmonic theory of Allen and Feldman, in r²SCAN+rVV10 without spin, by our plane-wave PAW DFT code. That relaxed the cell's atoms again at its volume, to 0.003 eV/Å, and found its force constants by perturbation theory, at 500 eV and Γ. They were interpolated to 4×4×4 wavevectors, with the long-ranged forces of the Born charges. A mode's diffusivity sums its couplings to the others by the heat flux, and we gave that sum's delta function a Gaussian's standard deviation of 1.4 meV, which is four spacings of the lower half of the modes. The modes have Bose–Einstein statistics, and the structure is frozen at every temperature. Anharmonicity, the long free paths of sound waves, any electrons' heat and a film's interfaces are left out.", "known_error": "It usually reads low, and it failed its check on films. For about 55 bulk oxide glasses at room temperature, it gave a median 0.8 of the measured value, and 0.65 to 1.1 for eight in ten. About a quarter of those were measured as diffusivities, which we multiplied by our own heat capacities. For 19 oxide and nitride films the median was 0.8 too, but that range was 0.5 to 1.6, and it predicted the changes between one laboratory's films no better than assuming none. In–Zn and In–Ga–Zn oxides read 0.45 to 0.75, and no oxide of Hf or Zr could be checked. Other temperatures are nearly unchecked, and the cold values can be much lower still, as Si₃N₄'s was at 100 K.", "at_300_k_w_per_m_k": 1.15, "along_x_y_and_z_at_300_k_w_per_m_k": [1.13, 1.15, 1.19], "by_temperature_w_per_m_k": {"100 K": 0.533, "150 K": 0.779, "200 K": 0.951, "250 K": 1.07, "300 K": 1.15, "400 K": 1.26, "500 K": 1.33, "600 K": 1.37}}, "dielectric_response": {"method": "Perturbation theory in r²SCAN+rVV10 by our DFT code, on a shifted 2×2×2 mesh, with the ions' part from the harmonic modes at Γ. One soft mode can dominate that part in a cell.", "known_error": "These weren't themselves checked against measurements. In 356 oxide cells both constants were a median 2% above those of a method in VASP, whose static constant erred by about 25% against measured oxides. That one was 1.6 to 1.8 times too high for five of nine films with much La or Zr, and only 0.4 to 0.6 of the four highest measured constants, those of Nb₂O₅, SrTa₂O₆, LaLuO₃ and a bismuth borate.", "electronic_dielectric_constant": 2.55, "static_dielectric_constant": 7.58, "mean_born_charges_e": {"Mg": 2.06, "O": -1.7, "Si": 3.06}}, "run_times": ["r²SCAN+rVV10 relaxation, perturbation theory with a field and Allen–Feldman sums in our DFT code (101 atoms): 427 s on 16 vCPUs (AMD EPYC)."]}